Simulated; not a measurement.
{"material": "amorphous SiO₂/largely crystalline HfO₂ with an oxide layer of 50% Sm and 50% Ti", "family": "dipole layers between amorphous silica and largely crystalline hafnia", "design": {"dopant": "Ti", "codopant": "Sm", "share": 50}, "added_cations_1e14_per_cm2": {"Sm": 3.63, "Ti": 3.63}, "method": "Learned potentials made this structure. NEP89 quenched the two films, and PET-MAD relaxed them, and then, with every mass set to 25 u, melted the middle of the stack at 5000 K, held it at 3200 K for 4.5 ps, cooled it to 1400 K in 9 ps and then to 100 K, and relaxed it. r²SCAN in our DFT code at 500 eV (PAW, Γ point, dipole correction) then relaxed it for up to 12 steps, towards 0.12 eV/Å. Atoms tagged 0 stayed where the potentials put them, and those tagged 2 moved as one body. The undoped stacks' and crystalline oxides' values were calculated beforehand in our DFT code, with the same PAW files. A threshold shift is the vacuum step of a blank, which is the same stack with a layer of HfO₂, less this stack's. The learned potential is poor for open 4f shells, so it melted Y in place of Sm, and only the DFT relaxation tells the two apart. There Sm is trivalent, with its 4f electrons held in the core, so their levels are left out of the gap.", "check_against_measurements": "This method missed its check: for six elements, differences between mean shifts were 0.32 V off, where 0.25 was allowed and predicting no change gives 0.44. That supports a large change's direction, and not its size. The other quantities are unchecked. No measured shift was compared for Sm. Measured with Ti alone, in other stacks: about +0.25 V for 1 nm of its oxide (Maeng et al., Applied Physics Letters 96, 082905, 2010).", "limits": "There is no silicon channel, gate metal or fixed charge, and the layer was put at the interface by hand. The potentials have no explicit long-range electrostatics. PET-MAD's energies favour large dipoles more than r²SCAN's do, so it probably exaggerates differences between layers. The slab's free faces can set its gap. The melt's height is fixed by an assumed volume for each oxide, which the added thickness mostly repeats.", "note": "This is one small glass. Its step scatters from glass to glass by 0.6 to 1.2 V, depending on the layer, so only the mean of many is a prediction. A state's shares are as our DFT code divides it among the atoms, and another division would give other shares.", "caution": "Some of these results are doubtful; see the notes after them.", "zero_of_the_shifts": "The blank only adds HfO₂ to HfO₂, which should shift nothing, yet its vacuum step lies 0.26 ± 0.05 V from that of the stack with no layer, for an unknown cause. So the zero of these shifts is unsure by about that much, and those from the blank were mostly more negative than the measured ones. This layer's mean shift is negative from the blank and positive from the stack with no layer, so the calculation doesn't show which way it moves a threshold.", "threshold_shift_of_all_cells_V": {"mean": -0.202, "standard_error": 0.065, "cells": 126, "mean_from_the_stack_with_no_layer": 0.062}, "r2SCAN": {"vacuum_step_hafnia_less_silica_eV": -1.717, "slab_gap_eV": 3.559, "highest_filled_state_shares": {"O": 0.95, "Si": 0.0, "Hf": 0.05, "Ti": 0.0, "Sm": 0.0}, "lowest_empty_state_shares": {"O": 0.21, "Si": 0.01, "Hf": 0.02, "Ti": 0.74, "Sm": 0.02}, "threshold_shift_V": 0.042, "largest_force_left_eV_per_angstrom": 0.104, "dopants": {"Sm": {"effective_coordination_number": 5.75, "oxygen_bond_angstrom": 2.339, "share_of_its_oxygens_on_Si": 0.43, "share_of_its_oxygens_on_Hf": 0.62}, "Ti": {"effective_coordination_number": 4.23, "oxygen_bond_angstrom": 1.859, "share_of_its_oxygens_on_Si": 0.72, "share_of_its_oxygens_on_Hf": 0.28}}, "Si_O_Si_bridges": 37, "oxygens_on_one_Si": 22, "O_O_bonds": 0}, "structure_from_the_learned_potentials": {"cell_angstrom": [10.5, 10.5, 29.0], "elements": "O O O Si O O O Si Si Si O O O O Si O O O O O O O O O O Si Si O O O Si Si O Si O O Si O O O Si Si Si O Si O O Si O O O O O O O O Si O Si O O Si Si O Si O Si Si O Si O O O Hf O O Hf O O Hf O O O Hf O O Hf Hf Hf O O Hf Hf O O O Hf Hf O O O O O O O Hf O Hf Hf Hf O O O O O O O Hf O O Hf O O Hf O Hf O O O Hf Hf O Hf O O O O O O O O Hf Hf O Ti O O O O Sm Sm O O Ti O O Sm Ti O O Sm O O O O Ti", "tags": "1001110110101101100000101001101011100010000010100111001000101100001101112212211111121222211122112122221221111212122211112211211111112121122221211111111111111111111111", "positions_angstrom": [[6.473, 1.322, 12.026], [8.244, 7.063, 5.042], [1.873, 1.411, 6.862], [6.506, 9.347, 15.486], [4.841, 9.697, 15.347], [2.428, 6.194, 9.99], [1.326, 9.439, 7.131], [8.115, 6.42, 10.944], [9.927, 2.688, 9.492], [7.905, 9.722, 8.338], [9.572, 4.054, 13.85], [9.821, 8.393, 6.321], [6.816, 7.072, 11.797], [5.928, 2.02, 14.697], [4.308, 3.884, 6.251], [8.364, 1.275, 13.85], [6.037, 2.773, 9.577], [9.495, 9.501, 8.668], [7.973, 9.884, 5.127], [5.726, 4.216, 5.528], [7.394, 2.097, 5.395], [3.8, 10.243, 7.356], [9.369, 2.032, 16.421], [7.485, 3.846, 7.444], [7.702, 6.047, 9.394], [7.238, 3.66, 5.831], [0.405, 1.994, 6.611], [0.822, 2.584, 10.3], [8.478, 5.005, 11.637], [1.698, 5.361, 7.598], [3.453, 0.019, 15.784], [2.68, 9.256, 7.978], [0.496, 1.074, 14.436], [2.446, 9.479, 11.132], [8.736, 1.87, 10.25], [7.784, 0.582, 7.457], [1.443, 4.853, 6.067], [3.001, 4.612, 5.556], [6.975, 8.664, 14.067], [8.394, 4.509, 5.053], [8.338, 4.94, 8.302], [3.43, 1.327, 7.251], [1.965, 6.646, 8.537], [0.536, 7.417, 8.594], [6.66, 7.19, 13.446], [4.382, 4.26, 7.855], [9.41, 4.192, 9.254], [0.031, 8.687, 7.723], [7.431, 8.528, 7.299], [2.424, 9.606, 9.515], [2.7, 0.566, 11.492], [3.51, 8.466, 11.766], [0.649, 3.451, 5.974], [0.347, 5.81, 5.264], [7.036, 10.12, 9.645], [4.195, 2.248, 6.164], [9.213, 5.822, 5.579], [9.158, 5.789, 7.206], [8.268, 4.648, 13.176], [9.852, 1.128, 5.731], [2.402, 9.249, 15.968], [6.96, 1.936, 13.46], [8.248, 0.815, 5.903], [3.086, 7.684, 7.918], [8.273, 8.459, 5.884], [10.147, 2.132, 8.006], [0.106, 7.778, 12.314], [4.531, 3.266, 9.184], [3.798, 1.894, 8.723], [1.718, 2.114, 14.35], [10.023, 8.345, 13.686], [3.701, 3.613, 10.557], [9.16, 1.053, 21.682], [5.237, 9.889, 22.382], [1.351, 3.495, 15.189], [3.963, 2.747, 23.58], [5.436, 6.21, 22.07], [3.032, 1.225, 14.797], [9.483, 7.967, 21.219], [4.68, 4.369, 18.368], [4.247, 8.059, 17.898], [8.157, 1.738, 18.807], [7.48, 0.017, 15.942], [2.856, 7.772, 23.326], [5.343, 2.23, 19.945], [1.068, 4.423, 21.887], [5.33, 2.677, 22.04], [7.79, 1.01, 23.218], [0.398, 6.419, 21.87], [7.012, 3.601, 13.191], [1.976, 2.713, 12.855], [1.462, 9.772, 17.945], [2.616, 4.426, 23.189], [3.417, 9.727, 23.775], [8.848, 3.879, 21.344], [7.297, 6.734, 21.078], [10.498, 2.621, 22.147], [3.829, 1.148, 19.157], [6.035, 8.158, 22.872], [6.885, 5.997, 23.567], [3.822, 4.33, 21.544], [6.35, 4.395, 21.663], [4.945, 5.695, 16.687], [8.75, 9.531, 23.18], [1.162, 8.367, 22.417], [9.538, 7.854, 19.123], [9.965, 5.839, 19.908], [10.085, 2.159, 18.489], [7.911, 5.157, 19.957], [8.011, 7.631, 22.741], [1.069, 1.138, 17.914], [9.159, 2.68, 23.699], [10.484, 9.747, 19.631], [1.485, 2.756, 23.752], [1.586, 6.181, 23.631], [1.14, 0.764, 22.211], [5.674, 0.522, 18.172], [6.284, 7.995, 18.688], [0.075, 5.825, 15.555], [5.155, 6.524, 19.791], [10.247, 9.86, 21.618], [3.89, 7.8, 21.668], [2.789, 9.612, 19.468], [6.896, 0.47, 19.666], [6.174, 0.067, 23.958], [4.259, 7.382, 15.986], [6.381, 8.148, 16.582], [0.537, 2.698, 20.151], [5.648, 9.36, 20.304], [1.497, 4.526, 19.467], [9.669, 4.1, 15.871], [0.638, 7.846, 17.919], [7.922, 4.323, 23.065], [7.902, 9.239, 19.067], [6.453, 0.948, 21.653], [2.963, 5.584, 18.525], [7.918, 6.741, 18.515], [6.684, 2.762, 23.548], [9.315, 6.056, 23.077], [3.84, 0.95, 21.704], [4.041, 6.038, 23.589], [3.334, 7.478, 19.635], [2.715, 1.146, 23.35], [6.66, 4.28, 18.789], [2.384, 2.311, 11.167], [3.368, 0.549, 17.297], [0.086, 4.026, 17.919], [3.026, 3.057, 19.03], [5.196, 6.781, 14.07], [5.567, 4.321, 15.028], [0.522, 7.932, 15.523], [9.422, 7.34, 11.245], [1.177, 6.494, 12.803], [9.451, 0.573, 15.257], [1.835, 6.446, 20.462], [7.647, 5.973, 13.97], [6.887, 2.046, 16.828], [7.013, 1.378, 10.305], [4.968, 3.156, 16.872], [0.971, 8.926, 11.564], [3.304, 6.364, 11.844], [7.676, 4.049, 16.003], [2.493, 6.678, 15.347], [10.136, 9.772, 16.37], [3.293, 4.884, 13.669], [1.709, 5.287, 14.347]]}, "structure_after_r2SCAN": {"cell_angstrom": [10.5, 10.5, 29.0], "elements": "O O O Si O O O Si Si Si O O O O Si O O O O O O O O O O Si Si O O O Si Si O Si O O Si O O O Si Si Si O Si O O Si O O O O O O O O Si O Si O O Si Si O Si O Si Si O Si O O O Hf O O Hf O O Hf O O O Hf O O Hf Hf Hf O O Hf Hf O O O Hf Hf O O O O O O O Hf O Hf Hf Hf O O O O O O O Hf O O Hf O O Hf O Hf O O O Hf Hf O Hf O O O O O O O O Hf Hf O Ti O O O O Sm Sm O O Ti O O Sm Ti O O Sm O O O O Ti", "tags": "1001110110101101100000101001101011100010000010100111001000101100001101112212211111121222211122112122221221111212122211112211211111112121122221211111111111111111111111", "positions_angstrom": [[6.38, 1.303, 11.962], [8.244, 7.063, 5.042], [1.873, 1.411, 6.862], [6.465, 9.399, 15.4], [4.828, 9.808, 15.218], [2.421, 6.189, 9.983], [1.326, 9.439, 7.131], [8.096, 6.444, 10.873], [9.91, 2.695, 9.479], [7.905, 9.722, 8.338], [9.466, 4.048, 13.763], [9.821, 8.393, 6.321], [6.82, 7.154, 11.71], [5.785, 2.039, 14.596], [4.308, 3.884, 6.251], [8.251, 1.369, 13.798], [6.059, 2.765, 9.533], [9.495, 9.501, 8.668], [7.973, 9.884, 5.127], [5.726, 4.216, 5.528], [7.394, 2.097, 5.395], [3.8, 10.243, 7.356], [9.369, 2.04, 16.331], [7.485, 3.846, 7.444], [7.659, 6.057, 9.34], [7.238, 3.66, 5.831], [0.405, 1.994, 6.611], [0.837, 2.616, 10.231], [8.377, 5.025, 11.578], [1.698, 5.361, 7.598], [3.37, 0.024, 15.578], [2.68, 9.256, 7.978], [0.374, 1.103, 14.212], [2.432, 9.53, 11.119], [8.738, 1.867, 10.255], [7.784, 0.582, 7.457], [1.443, 4.853, 6.067], [3.001, 4.612, 5.556], [6.956, 8.713, 13.992], [8.394, 4.509, 5.053], [8.338, 4.94, 8.302], [3.43, 1.327, 7.251], [1.965, 6.646, 8.537], [0.536, 7.417, 8.594], [6.627, 7.256, 13.352], [4.382, 4.26, 7.855], [9.402, 4.204, 9.265], [0.031, 8.687, 7.723], [7.431, 8.528, 7.299], [2.418, 9.632, 9.506], [2.657, 0.62, 11.475], [3.524, 8.568, 11.772], [0.649, 3.451, 5.974], [0.347, 5.81, 5.264], [7.027, 10.102, 9.64], [4.195, 2.248, 6.164], [9.213, 5.822, 5.579], [9.158, 5.789, 7.206], [8.161, 4.66, 13.112], [9.852, 1.128, 5.731], [2.462, 9.147, 15.705], [6.83, 1.975, 13.376], [8.248, 0.815, 5.903], [3.086, 7.684, 7.918], [8.273, 8.459, 5.884], [10.147, 2.132, 8.006], [0.081, 7.772, 12.222], [4.552, 3.261, 9.169], [3.798, 1.894, 8.723], [1.622, 2.116, 14.179], [9.875, 8.335, 13.545], [3.744, 3.636, 10.541], [8.872, 1.098, 21.566], [4.949, 9.935, 22.266], [1.302, 3.447, 15.1], [3.675, 2.792, 23.464], [5.148, 6.256, 21.954], [2.925, 1.184, 14.55], [9.2, 8.016, 21.092], [4.432, 4.519, 18.208], [4.096, 8.113, 17.777], [8.029, 1.671, 18.733], [7.478, 0.028, 15.875], [2.568, 7.818, 23.21], [5.044, 2.204, 19.827], [0.78, 4.468, 21.771], [5.042, 2.722, 21.924], [7.502, 1.056, 23.102], [0.111, 6.465, 21.754], [6.893, 3.626, 13.088], [1.87, 2.82, 12.734], [1.259, 9.816, 17.843], [2.328, 4.471, 23.073], [3.129, 9.773, 23.659], [8.555, 3.934, 21.24], [7.026, 6.768, 20.958], [10.21, 2.667, 22.031], [3.465, 1.283, 18.93], [5.748, 8.204, 22.756], [6.597, 6.043, 23.451], [3.534, 4.376, 21.428], [6.063, 4.441, 21.547], [4.809, 5.81, 16.599], [8.462, 9.577, 23.064], [0.874, 8.413, 22.301], [9.291, 7.907, 19.007], [9.712, 5.871, 19.781], [9.963, 2.104, 18.405], [7.643, 5.186, 19.826], [7.723, 7.677, 22.625], [1.177, 1.188, 18.388], [8.871, 2.726, 23.583], [10.233, 9.786, 19.503], [1.197, 2.801, 23.636], [1.299, 6.227, 23.515], [0.852, 0.81, 22.095], [5.383, 0.58, 18.027], [6.068, 8.015, 18.591], [0.082, 5.762, 15.432], [4.9, 6.52, 19.666], [9.96, 9.906, 21.502], [3.602, 7.846, 21.552], [2.602, 9.557, 19.315], [6.576, 0.522, 19.543], [5.886, 0.113, 23.842], [4.153, 7.525, 15.863], [6.262, 8.198, 16.473], [0.205, 2.854, 20.059], [5.466, 9.361, 20.21], [1.24, 4.627, 19.356], [9.592, 4.088, 15.789], [0.429, 7.884, 17.83], [7.634, 4.369, 22.949], [7.663, 9.278, 18.91], [6.165, 0.994, 21.537], [2.683, 5.715, 18.368], [7.684, 6.756, 18.415], [6.396, 2.808, 23.432], [9.027, 6.102, 22.961], [3.552, 0.996, 21.588], [3.753, 6.084, 23.473], [3.083, 7.513, 19.498], [2.428, 1.192, 23.234], [6.414, 4.251, 18.659], [2.385, 2.354, 11.091], [3.065, 0.571, 17.056], [-0.082, 4.0, 17.799], [2.801, 3.232, 18.89], [5.123, 6.885, 13.908], [5.31, 4.398, 14.852], [0.484, 7.923, 15.378], [9.452, 7.3, 11.12], [1.153, 6.534, 12.776], [9.367, 0.643, 15.131], [1.579, 6.502, 20.374], [7.547, 5.998, 13.889], [6.718, 2.163, 16.773], [7.01, 1.361, 10.272], [4.694, 3.236, 16.746], [0.968, 8.947, 11.544], [3.435, 6.396, 11.831], [7.636, 4.104, 15.932], [2.46, 6.608, 15.254], [10.248, 9.964, 16.316], [3.296, 4.831, 13.623], [1.663, 5.25, 14.274]]}, "notes_on_the_results": {"known_limit": "Where our DFT code holds a lanthanide's 4f shell in the core, it uses pslibrary's PAW files with an added f projector. That projector was set by agreement with VASP, so a repeat in VASP isn't wholly independent. "}, "run_times": ["melt and quench of 2 cells with the learned potential PET-MAD, 64 runs (166 atoms): 2,433 to 7,972 s each on 4 vCPUs (AMD EPYC, Intel Xeon).", "r²SCAN relaxation in our DFT code, 128 runs (166 atoms): 126 to 1,040 s each on 16 vCPUs (AMD EPYC, Intel Xeon).", "HSE06 single point in our DFT code, 4 runs (166 atoms): 474 to 921 s each on 16 vCPUs (AMD EPYC)."]}